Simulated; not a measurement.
{"formula": "NaAgCdS2", "space_group": "P3m1", "property": "spin–orbit splittings at the band edges", "method": {"name": "r²SCAN with spin–orbit coupling", "program": "dft", "known_error": "In our tests on 11 semiconductors with no atom heavier than tellurium, r²SCAN's split-off energies were typically 5% under the measured ones (in Carrier and Wei, arXiv:cond-mat/0403409), while its gaps are usually too narrow, and its spin splittings have had only one test against measurement (Sakano et al., arXiv:1205.3005)."}, "notes": ["The bands, and so the gap, were made self-consistent with spin–orbit coupling, with no atom moved.", "The remaining notes are on the crystal's structure and ground state.", "r²SCAN puts Cu's and Ag's filled d levels too high, so such a compound's gap is typically 0.6 to 1.1 eV too narrow, and can close."], "caution": "Some of these results are doubtful; see the notes after them.", "values": {"r²SCAN_gap_without_the_coupling_eV": 0.35, "r²SCAN_gap_with_the_coupling_eV": 0.29, "valence_top_at": "Γ", "conduction_bottom_at": "Γ", "valence_spin_splitting_meV": 0, "valence_spin_splitting_coefficient_α_eV_Å": 0.06, "conduction_spin_splitting_meV": 0, "conduction_spin_splitting_coefficient_α_eV_Å": "under 0.05"}, "structure": {"cell": {"a": 4.231, "c": 7.03}, "sites": [["Na", "1a", 0, 0, 0], ["Ag", "1b", "1/3", "2/3", 0.3067], ["Cd", "1c", "2/3", "1/3", 0.6017], ["S", "1b", "1/3", "2/3", 0.7413], ["S", "1c", "2/3", "1/3", 0.2335]], "relaxed_in": "r²SCAN", "starting_structure": "a calculated one, made by putting other elements into a structure from the Materials Project or the Crystallography Open Database and relaxing it with the learned potential PET-OMat"}, "ground_state": {"method": "r²SCAN", "program": "dft", "energy_above_hull_meV_per_atom": 26, "magnetic_order": "none"}, "notes_on_the_results": {"notes": ["r²SCAN's gap with the coupling, 0.29 eV, is well under HSE06's with spin–orbit coupling, 0.88, which can make the spin splittings many times too large.", "Without the coupling, neither edge is a threefold level that lies clear of the other bands, so no split-off energy is given.", "Spins at the valence edge: the band's two branches lie within 1 meV of each other. Near Γ they part by 2αk, with a linear coefficient α of 0.06 eV Å across [0 0 1] and next to nothing along it. The two branches carry next to no spin.", "Spins at the conduction edge: the band's two branches lie within 1 meV of each other. Near Γ they have no splitting that is linear in k, or one with a coefficient under 0.05 eV Å."]}, "run_times": {"this_property": ["r²SCAN+SOC single point with band energies (5 atoms, 196 k-points, with a search for the band edges over many further k-points): 9 s on 16 vCPUs (Intel Xeon)."]}}